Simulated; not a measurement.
{"material": "amorphous Ti₀.₈Hf₀.₂O₁.₂₂N₀.₅₂ on Si", "family": "amorphous insulators on silicon, germanium and other cubic channels", "design": {"channel": "Si", "host": "Ti", "guest": "Hf", "share": 0.2, "nitrogen": 0.3}, "what": "one periodic stack of amorphous Ti₀.₈Hf₀.₂O₁.₂₂N₀.₅₂ and Si(001), with two interfaces", "formula": "Hf9Ti36N28O64Si88", "method": "A stack is periodic, with two abrupt interfaces on Si(001), and has no native oxide, interlayer, hydrogen or fixed charge. The insulator has just enough extra anions to take the electrons of the faces' cut bonds. The insulator was melted and quenched between the faces by the learned potential PET-MAD, with every mass set to 25 u, under restraints that keep the channel whole, its back bonds free of anions, the anions apart and the film unpolarised. Then r²SCAN relaxed it for up to about eight steps at one k-point, with the channel's inner planes held, and lined up the two sides by the potentials at their atoms. The insulator's edges are medians over 5 cells of the glass alone, which PET-MAD quenched and r²SCAN relaxed. They are from PBE0 with 1/ε∞ of exact exchange, in one snapshot of PET-MAD's zero-point and 300 K vibrations. The channel's edges are HSE06's at r²SCAN's lattice, with the valence edge raised as spin–orbit coupling raises r²SCAN's. The code is our DFT code, but for the channel's lattice and spin–orbit shift and the glass's ε∞, which are VASP's.", "check_against_measurements": {"summary": "This method failed its check, against internal photoemission from one group on 12 channels and photoemission from seven groups on silicon. Between channels, a change in the insulator's conduction edge over the channel's valence edge was 0.68 eV off (root mean square), where 0.5 was allowed and predicting no change gives 0.70. A change of insulator was 0.69 eV off for electrons, against 0.64, and 0.87 for holes, against 0.92. Without silica, both were about twice as far off as predicting no change. Against internal photoemission, the conduction edges of insulators other than silica lay 0.5 eV too low on silicon, on average, and 0.5 eV too high on germanium. Barriers for holes were 0.7 eV too high on average, and Al₂O₃'s and HfO₂'s on silicon 0.9 to 2.3 eV too high. Nine of the alloy channels weren't compared, SiGe among them. The channel's gap, which the barrier for electrons subtracts, is unchecked, as are the density, the permittivity and the bonds.", "properties": {}}, "caveats": ["The potential feels no long-range field, and it sets where the ions near the interface end up, and so the interface's dipole. Melting eight pairs again in r²SCAN moved their mean barriers by up to 0.7 eV, and the standard errors leave that out.", "A stack has a gap if r²SCAN gives it over 0.3 eV at its one k-point. The others are averaged in, and the mean is unsound if they are the majority.", "By our own rule, a cell is partly crystallised if its cations' strongest Bragg peak is over half a perfect crystal's. Glassy ones have 0.15 to 0.4 of it, and some lie between.", "The hybrid's gaps of these glasses can miss those of real films by about 2 eV either way. Silica's is 9.9 eV against a measured 8.9 (Afanas'ev and Stesmans, 2000)."], "against_photoemission": "This very pair wasn't compared. In the check's TiO₂ on Si, the barrier for holes is 1.13 eV above one group's measured value. Nitrogen moves the valence edge, and this design may miss by another amount.", "this_stack": {"electron_barrier_ev": null, "hole_barrier_ev": null, "r2scan_gap_at_one_k_point_ev": 0.246}, "mean_of_all_stacks": {"electron_barrier_ev": null, "hole_barrier_ev": null, "percent_with_a_gap": 30.0}, "partly_crystallised": false, "strongest_bragg_peak_of_the_cations": 0.31, "mean_atom_of_the_channel_faces": {"bonds_to_insulator_anions": 2.0, "bonds_to_insulator_cations": 0.25, "bonds_along_the_face": 0.0, "share_with_under_four_bonds": 0.0}, "largest_force_left_ev_angstrom": 0.073, "quench_ps": 13.8, "structure_from_learned_potential": {"lattice_angstrom": [[10.88, 0.0, 0.0], [0.0, 10.88, 0.0], [0.0, 0.0, 29.198]], "sites_fractional": [["Si", 0.0253, 0.0201, 0.4772], ["Si", 0.2326, 0.2295, 0.4692], ["Si", 0.9864, 0.4854, 0.4711], ["Si", 0.2787, 0.765, 0.4727], ["Si", 0.4565, 0.9834, 0.47], ["Si", 0.7859, 0.2763, 0.4633], ["Si", 0.5305, 0.5252, 0.4661], ["Si", 0.7333, 0.735, 0.4578], ["Si", 0.1282, 0.3774, 0.4233], ["Si", 0.3663, 0.1235, 0.419], ["Si", 0.1264, 0.8716, 0.4265], ["Si", 0.3821, 0.6297, 0.4212], ["Si", 0.6297, 0.3753, 0.4202], ["Si", 0.8876, 0.1223, 0.4223], ["Si", 0.6125, 0.8819, 0.4207], ["Si", 0.8821, 0.6228, 0.4189], ["Si", 0.0054, 0.2514, 0.3741], ["Si", 0.2444, 0.9949, 0.374], ["Si", 0.0045, 0.7536, 0.3747], ["Si", 0.2521, 0.5026, 0.3755], ["Si", 0.4995, 0.2492, 0.3745], ["Si", 0.7504, 0.003, 0.3756], ["Si", 0.5001, 0.7526, 0.372], ["Si", 0.7519, 0.5006, 0.3724], ["Si", 0.125, 0.125, 0.326], ["Si", 0.375, 0.375, 0.326], ["Si", 0.125, 0.625, 0.326], ["Si", 0.375, 0.875, 0.326], ["Si", 0.625, 0.125, 0.326], ["Si", 0.875, 0.375, 0.326], ["Si", 0.625, 0.625, 0.326], ["Si", 0.875, 0.875, 0.326], ["Si", 0.0, 0.0, 0.2795], ["Si", 0.25, 0.25, 0.2795], ["Si", 0.0, 0.5, 0.2795], ["Si", 0.25, 0.75, 0.2795], ["Si", 0.5, 0.0, 0.2795], ["Si", 0.75, 0.25, 0.2795], ["Si", 0.5, 0.5, 0.2795], ["Si", 0.75, 0.75, 0.2795], ["Si", 0.125, 0.375, 0.2329], ["Si", 0.375, 0.125, 0.2329], ["Si", 0.125, 0.875, 0.2329], ["Si", 0.375, 0.625, 0.2329], ["Si", 0.625, 0.375, 0.2329], ["Si", 0.875, 0.125, 0.2329], ["Si", 0.625, 0.875, 0.2329], ["Si", 0.875, 0.625, 0.2329], ["Si", 0.0, 0.25, 0.1863], ["Si", 0.25, 0.0, 0.1863], ["Si", 0.0, 0.75, 0.1863], ["Si", 0.25, 0.5, 0.1863], ["Si", 0.5, 0.25, 0.1863], ["Si", 0.75, 0.0, 0.1863], ["Si", 0.5, 0.75, 0.1863], ["Si", 0.75, 0.5, 0.1863], ["Si", 0.125, 0.125, 0.1397], ["Si", 0.375, 0.375, 0.1397], ["Si", 0.125, 0.625, 0.1397], ["Si", 0.375, 0.875, 0.1397], ["Si", 0.625, 0.125, 0.1397], ["Si", 0.875, 0.375, 0.1397], ["Si", 0.625, 0.625, 0.1397], ["Si", 0.875, 0.875, 0.1397], ["Si", 0.9888, 0.0102, 0.092], ["Si", 0.2489, 0.2511, 0.0907], ["Si", 0.9908, 0.5087, 0.0939], ["Si", 0.2404, 0.7569, 0.0965], ["Si", 0.5005, 0.9991, 0.0916], ["Si", 0.7449, 0.2521, 0.0909], ["Si", 0.4992, 0.4984, 0.0931], ["Si", 0.7438, 0.7558, 0.0906], ["Si", 0.1137, 0.3835, 0.0488], ["Si", 0.3747, 0.1196, 0.0442], ["Si", 0.112, 0.8782, 0.0502], ["Si", 0.3569, 0.6215, 0.0543], ["Si", 0.6256, 0.3822, 0.0426], ["Si", 0.8574, 0.1227, 0.0405], ["Si", 0.6196, 0.8761, 0.0399], ["Si", 0.862, 0.6272, 0.044], ["Si", 0.971, 0.2792, 0.0038], ["Si", 0.2642, 0.9599, 0.0036], ["Si", 0.9981, 0.748, 0.0014], ["Si", 0.2035, 0.5403, 0.0038], ["Si", 0.5149, 0.2374, 0.999], ["Si", 0.7084, 0.0234, 0.9838], ["Si", 0.4733, 0.7405, 0.0064], ["Si", 0.7725, 0.4849, 0.9905], ["O", 0.0649, 0.2011, 0.9716], ["Ti", 0.8405, 0.5883, 0.6267], ["N", 0.3647, 0.3061, 0.8378], ["O", 0.2899, 0.3925, 0.6743], ["O", 0.6885, 0.1654, 0.6491], ["O", 0.5187, 0.0661, 0.5104], ["Hf", 0.1155, 0.4083, 0.6465], ["Ti", 0.7553, 0.9985, 0.6347], ["O", 0.7905, 0.6214, 0.7499], ["O", 0.003, 0.5793, 0.898], ["O", 0.3885, 0.0229, 0.692], ["O", 0.9241, 0.1268, 0.7371], ["N", 0.9183, 0.0803, 0.6209], ["O", 0.407, 0.2258, 0.7368], ["Ti", 0.131, 0.5257, 0.7631], ["O", 0.2128, 0.1972, 0.8893], ["Ti", 0.0138, 0.917, 0.5862], ["Ti", 0.8752, 0.8794, 0.9029], ["N", 0.6242, 0.1533, 0.97], ["O", 0.7688, 0.76, 0.8737], ["O", 0.797, 0.5166, 0.8398], ["Hf", 0.6087, 0.6505, 0.8941], ["Ti", 0.1893, 0.1775, 0.5574], ["O", 0.6574, 0.7108, 0.6849], ["N", 0.4705, 0.5433, 0.6964], ["O", 0.7705, 0.3009, 0.5868], ["N", 0.5708, 0.3828, 0.7904], ["O", 0.2684, 0.5061, 0.9555], ["O", 0.0706, 0.0577, 0.8183], ["O", 0.5297, 0.2531, 0.5788], ["O", 0.2025, 0.9282, 0.7529], ["N", 0.885, 0.3817, 0.9725], ["O", 0.0519, 0.4408, 0.7136], ["N", 0.2006, 0.9838, 0.9503], ["Ti", 0.5648, 0.7934, 0.7882], ["O", 0.958, 0.0457, 0.8991], ["Hf", 0.4697, 0.8192, 0.6699], ["O", 0.7967, 0.384, 0.7434], ["O", 0.45, 0.6847, 0.6183], ["N", 0.362, 0.8404, 0.9869], ["Ti", 0.4068, 0.3773, 0.556], ["O", 0.2899, 0.1712, 0.6154], ["Ti", 0.1519, 0.6062, 0.5623], ["O", 0.8809, 0.3813, 0.4839], ["Ti", 0.3295, 0.8559, 0.9232], ["N", 0.309, 0.5089, 0.7672], ["O", 0.6795, 0.9967, 0.576], ["O", 0.2124, 0.5023, 0.8534], ["Ti", 0.393, 0.4061, 0.7237], ["O", 0.792, 0.8016, 0.5031], ["O", 0.9339, 0.8145, 0.9559], ["N", 0.7221, 0.642, 0.5807], ["O", 0.1983, 0.7581, 0.8093], ["N", 0.2764, 0.7953, 0.6785], ["Ti", 0.2529, 0.0257, 0.6383], ["O", 0.9742, 0.4924, 0.6125], ["O", 0.728, 0.2015, 0.5061], ["Ti", 0.1203, 0.6517, 0.8639], ["Ti", 0.6239, 0.1398, 0.5473], ["Hf", 0.395, 0.2007, 0.8991], ["O", 0.6408, 0.6262, 0.4762], ["O", 0.8355, 0.9482, 0.6956], ["Hf", 0.8563, 0.6985, 0.8111], ["N", 0.5588, 0.1558, 0.8635], ["N", 0.3042, 0.2709, 0.5202], ["Ti", 0.9466, 0.3086, 0.741], ["Ti", 0.555, 0.6217, 0.5674], ["N", 0.1226, 0.1355, 0.4956], ["Ti", 0.7971, 0.7658, 0.7104], ["Ti", 0.9942, 0.0678, 0.682], ["Ti", 0.9136, 0.2489, 0.6109], ["O", 0.3742, 0.9142, 0.6104], ["N", 0.5017, 0.7999, 0.909], ["Hf", 0.4402, 0.4969, 0.8231], ["O", 0.8193, 0.0378, 0.8232], ["Ti", 0.6877, 0.1679, 0.9043], ["O", 0.6019, 0.9572, 0.6666], ["Ti", 0.2774, 0.7666, 0.7445], ["Ti", 0.4756, 0.2135, 0.8042], ["Ti", 0.4336, 0.4825, 0.9496], ["Ti", 0.7826, 0.0052, 0.7616], ["Ti", 0.9431, 0.1436, 0.8405], ["O", 0.8403, 0.8596, 0.6058], ["N", 0.175, 0.0005, 0.5762], ["O", 0.3601, 0.0806, 0.7966], ["N", 0.7711, 0.2941, 0.8751], ["Ti", 0.2784, 0.8589, 0.5607], ["N", 0.7286, 0.9835, 0.9239], ["O", 0.5684, 0.3265, 0.6886], ["N", 0.3479, 0.8946, 0.4973], ["N", 0.2539, 0.6949, 0.5255], ["Ti", 0.0837, 0.8853, 0.8015], ["O", 0.8879, 0.2699, 0.8014], ["Hf", 0.6617, 0.5089, 0.7144], ["O", 0.1841, 0.5868, 0.6405], ["O", 0.1312, 0.6661, 0.7253], ["Ti", 0.1229, 0.7422, 0.6636], ["N", 0.4466, 0.7935, 0.7414], ["O", 0.5065, 0.4603, 0.6095], ["O", 0.9697, 0.2714, 0.671], ["O", 0.1622, 0.1175, 0.6948], ["O", 0.0182, 0.5955, 0.8056], ["O", 0.1078, 0.3422, 0.7867], ["O", 0.0736, 0.9251, 0.657], ["O", 0.2726, 0.4655, 0.5833], ["Ti", 0.289, 0.0758, 0.7409], ["O", 0.975, 0.9577, 0.5253], ["O", 0.403, 0.0125, 0.9045], ["Ti", 0.3762, 0.5415, 0.6428], ["O", 0.0461, 0.5423, 0.5179], ["Ti", 0.106, 0.1039, 0.9252], ["N", 0.732, 0.8413, 0.7705], ["N", 0.5617, 0.6497, 0.8233], ["O", 0.1026, 0.6445, 0.9896], ["O", 0.9912, 0.8116, 0.8549], ["O", 0.9601, 0.8296, 0.7675], ["N", 0.4821, 0.5052, 0.8922], ["Ti", 0.1764, 0.3401, 0.8441], ["Hf", 0.8906, 0.4325, 0.9015], ["Hf", 0.5508, 0.1335, 0.6957], ["O", 0.7406, 0.5399, 0.9379], ["O", 0.6412, 0.101, 0.7527], ["O", 0.223, 0.7409, 0.9008], ["N", 0.1067, 0.768, 0.5899], ["N", 0.4356, 0.3065, 0.9556], ["O", 0.5251, 0.6264, 0.9727], ["N", 0.4875, 0.4939, 0.5212], ["N", 0.7406, 0.4708, 0.6541], ["Ti", 0.7226, 0.8121, 0.5586], ["O", 0.5417, 0.9211, 0.8266], ["O", 0.9174, 0.6955, 0.6701], ["Ti", 0.6405, 0.3424, 0.6277], ["Ti", 0.5572, 0.9472, 0.8862], ["Ti", 0.743, 0.3711, 0.8139], ["O", 0.0203, 0.3088, 0.8751], ["O", 0.5585, 0.7812, 0.5478], ["O", 0.0752, 0.2811, 0.5896]]}, "structure_after_r2scan": {"lattice_angstrom": [[10.88, 0.0, 0.0], [0.0, 10.88, 0.0], [0.0, 0.0, 29.198]], "sites_fractional": [["Si", 0.0353, 0.0172, 0.4766], ["Si", 0.2389, 0.2302, 0.4654], ["Si", 0.9911, 0.4857, 0.4688], ["Si", 0.2844, 0.7623, 0.4712], ["Si", 0.4624, 0.9806, 0.4678], ["Si", 0.7932, 0.2745, 0.4626], ["Si", 0.5362, 0.5223, 0.4655], ["Si", 0.7363, 0.7331, 0.4559], ["Si", 0.1307, 0.3772, 0.4217], ["Si", 0.3709, 0.1205, 0.4173], ["Si", 0.1303, 0.8682, 0.4264], ["Si", 0.3862, 0.6255, 0.4208], ["Si", 0.6335, 0.3711, 0.4205], ["Si", 0.8934, 0.1193, 0.4225], ["Si", 0.6155, 0.8797, 0.4197], ["Si", 0.8851, 0.6219, 0.4178], ["Si", 0.006, 0.2509, 0.3733], ["Si", 0.245, 0.9939, 0.3732], ["Si", 0.0055, 0.7539, 0.3738], ["Si", 0.2534, 0.503, 0.3743], ["Si", 0.5016, 0.2495, 0.3737], ["Si", 0.7523, 0.0037, 0.3752], ["Si", 0.5006, 0.752, 0.3715], ["Si", 0.7522, 0.4999, 0.3722], ["Si", 0.125, 0.125, 0.326], ["Si", 0.375, 0.375, 0.326], ["Si", 0.125, 0.625, 0.326], ["Si", 0.375, 0.875, 0.326], ["Si", 0.625, 0.125, 0.326], ["Si", 0.875, 0.375, 0.326], ["Si", 0.625, 0.625, 0.326], ["Si", 0.875, 0.875, 0.326], ["Si", 0.0, 0.0, 0.2795], ["Si", 0.25, 0.25, 0.2795], ["Si", 0.0, 0.5, 0.2795], ["Si", 0.25, 0.75, 0.2795], ["Si", 0.5, 0.0, 0.2795], ["Si", 0.75, 0.25, 0.2795], ["Si", 0.5, 0.5, 0.2795], ["Si", 0.75, 0.75, 0.2795], ["Si", 0.125, 0.375, 0.2329], ["Si", 0.375, 0.125, 0.2329], ["Si", 0.125, 0.875, 0.2329], ["Si", 0.375, 0.625, 0.2329], ["Si", 0.625, 0.375, 0.2329], ["Si", 0.875, 0.125, 0.2329], ["Si", 0.625, 0.875, 0.2329], ["Si", 0.875, 0.625, 0.2329], ["Si", 0.0, 0.25, 0.1863], ["Si", 0.25, 0.0, 0.1863], ["Si", 0.0, 0.75, 0.1863], ["Si", 0.25, 0.5, 0.1863], ["Si", 0.5, 0.25, 0.1863], ["Si", 0.75, 0.0, 0.1863], ["Si", 0.5, 0.75, 0.1863], ["Si", 0.75, 0.5, 0.1863], ["Si", 0.125, 0.125, 0.1397], ["Si", 0.375, 0.375, 0.1397], ["Si", 0.125, 0.625, 0.1397], ["Si", 0.375, 0.875, 0.1397], ["Si", 0.625, 0.125, 0.1397], ["Si", 0.875, 0.375, 0.1397], ["Si", 0.625, 0.625, 0.1397], ["Si", 0.875, 0.875, 0.1397], ["Si", 0.9915, 0.0076, 0.0918], ["Si", 0.2511, 0.2499, 0.0909], ["Si", 0.9942, 0.5063, 0.0937], ["Si", 0.2428, 0.7545, 0.0961], ["Si", 0.5019, 0.998, 0.0914], ["Si", 0.7474, 0.2503, 0.0908], ["Si", 0.5013, 0.4971, 0.0931], ["Si", 0.747, 0.7537, 0.0905], ["Si", 0.1193, 0.3827, 0.0483], ["Si", 0.3776, 0.1199, 0.0434], ["Si", 0.1173, 0.8782, 0.0492], ["Si", 0.3616, 0.6201, 0.0535], ["Si", 0.6295, 0.3821, 0.0422], ["Si", 0.8625, 0.1223, 0.0402], ["Si", 0.623, 0.8738, 0.0397], ["Si", 0.8667, 0.6254, 0.0435], ["Si", 0.9778, 0.2771, 0.0035], ["Si", 0.2708, 0.9589, 0.0027], ["Si", 0.0065, 0.7439, 0.0017], ["Si", 0.2103, 0.5376, 0.0027], ["Si", 0.5201, 0.237, 0.999], ["Si", 0.7143, 0.022, 0.9849], ["Si", 0.4785, 0.7392, 0.006], ["Si", 0.779, 0.482, 0.9902], ["O", 0.0731, 0.2007, 0.9706], ["Ti", 0.8579, 0.5848, 0.6229], ["N", 0.3763, 0.2995, 0.8359], ["O", 0.3087, 0.3851, 0.6719], ["O", 0.7094, 0.1616, 0.6453], ["O", 0.5244, 0.0654, 0.5079], ["Hf", 0.1333, 0.4109, 0.6445], ["Ti", 0.7722, 0.9929, 0.6332], ["O", 0.8055, 0.6173, 0.7485], ["O", 0.0132, 0.5781, 0.896], ["O", 0.4156, 0.0258, 0.6889], ["O", 0.9557, 0.1244, 0.7337], ["N", 0.9393, 0.0731, 0.6215], ["O", 0.4293, 0.223, 0.7355], ["Ti", 0.1492, 0.5234, 0.7632], ["O", 0.2253, 0.201, 0.8898], ["Ti", 0.0271, 0.912, 0.5867], ["Ti", 0.8854, 0.8772, 0.9034], ["N", 0.6277, 0.1503, 0.9694], ["O", 0.7799, 0.7572, 0.8733], ["O", 0.8131, 0.5101, 0.8384], ["Hf", 0.6174, 0.6484, 0.8951], ["Ti", 0.2034, 0.178, 0.5534], ["O", 0.6627, 0.7109, 0.6846], ["N", 0.4876, 0.5351, 0.6962], ["O", 0.7969, 0.3083, 0.5864], ["N", 0.5875, 0.3767, 0.7905], ["O", 0.2736, 0.5008, 0.9539], ["O", 0.084, 0.0634, 0.8233], ["O", 0.5536, 0.2549, 0.5756], ["O", 0.2064, 0.9435, 0.7521], ["N", 0.8907, 0.3787, 0.9717], ["O", 0.073, 0.4409, 0.713], ["N", 0.2128, 0.9856, 0.9484], ["Ti", 0.5749, 0.7908, 0.7886], ["O", 0.9652, 0.0436, 0.9012], ["Hf", 0.4832, 0.8208, 0.6695], ["O", 0.8146, 0.3795, 0.7423], ["O", 0.4652, 0.6822, 0.6192], ["N", 0.3683, 0.8396, 0.9857], ["Ti", 0.4159, 0.3709, 0.555], ["O", 0.328, 0.1843, 0.6046], ["Ti", 0.1631, 0.6025, 0.5603], ["O", 0.8859, 0.382, 0.4825], ["Ti", 0.3407, 0.8554, 0.922], ["N", 0.3222, 0.4972, 0.7657], ["O", 0.6935, 0.992, 0.5741], ["O", 0.2228, 0.5026, 0.8487], ["Ti", 0.4073, 0.3994, 0.7222], ["O", 0.7979, 0.8035, 0.5002], ["O", 0.9414, 0.8109, 0.956], ["N", 0.7358, 0.6404, 0.5781], ["O", 0.2101, 0.7698, 0.8079], ["N", 0.2884, 0.8084, 0.6778], ["Ti", 0.2933, 0.0445, 0.6315], ["O", 0.0029, 0.5046, 0.6083], ["O", 0.7422, 0.1978, 0.5066], ["Ti", 0.1295, 0.6529, 0.8627], ["Ti", 0.6334, 0.132, 0.5449], ["Hf", 0.4064, 0.1976, 0.8997], ["O", 0.6458, 0.6241, 0.4752], ["O", 0.8424, 0.9403, 0.6951], ["Hf", 0.8669, 0.6956, 0.8106], ["N", 0.5729, 0.1563, 0.8643], ["N", 0.3152, 0.2741, 0.5155], ["Ti", 0.9666, 0.3041, 0.7395], ["Ti", 0.5678, 0.6174, 0.5671], ["N", 0.1336, 0.1339, 0.4935], ["Ti", 0.8045, 0.7592, 0.7082], ["Ti", 0.02, 0.0506, 0.6802], ["Ti", 0.9343, 0.2428, 0.6107], ["O", 0.3966, 0.915, 0.6063], ["N", 0.5093, 0.799, 0.9071], ["Hf", 0.4533, 0.4929, 0.8225], ["O", 0.8342, 0.031, 0.8233], ["Ti", 0.6998, 0.166, 0.9058], ["O", 0.619, 0.9537, 0.6637], ["Ti", 0.2832, 0.7819, 0.7444], ["Ti", 0.4932, 0.2132, 0.8048], ["Ti", 0.4397, 0.4821, 0.9494], ["Ti", 0.8072, 0.9888, 0.7616], ["Ti", 0.9456, 0.1435, 0.8427], ["O", 0.8541, 0.8558, 0.6031], ["N", 0.1903, 0.0041, 0.579], ["O", 0.3886, 0.069, 0.7925], ["N", 0.7921, 0.2825, 0.8733], ["Ti", 0.2912, 0.8571, 0.5595], ["N", 0.7361, 0.9815, 0.9245], ["O", 0.5937, 0.3219, 0.6866], ["N", 0.3541, 0.8921, 0.4957], ["N", 0.2665, 0.6909, 0.5241], ["Ti", 0.0926, 0.8958, 0.8037], ["O", 0.9035, 0.2615, 0.7993], ["Hf", 0.6801, 0.5003, 0.7134], ["O", 0.2107, 0.5855, 0.6423], ["O", 0.1516, 0.6687, 0.7254], ["Ti", 0.143, 0.7392, 0.6632], ["N", 0.4543, 0.797, 0.7415], ["O", 0.5208, 0.4572, 0.6078], ["O", 0.9839, 0.2833, 0.6684], ["O", 0.1872, 0.1066, 0.6824], ["O", 0.0319, 0.6026, 0.8036], ["O", 0.119, 0.3392, 0.7856], ["O", 0.0638, 0.8987, 0.6597], ["O", 0.2811, 0.4612, 0.5823], ["Ti", 0.3155, 0.0727, 0.7388], ["O", 0.992, 0.953, 0.5256], ["O", 0.4135, 0.0102, 0.9017], ["Ti", 0.3951, 0.5364, 0.6424], ["O", 0.0563, 0.5445, 0.5144], ["Ti", 0.1162, 0.1044, 0.9246], ["N", 0.7427, 0.8317, 0.7703], ["N", 0.5746, 0.6451, 0.8224], ["O", 0.1105, 0.6425, 0.9876], ["O", 0.0034, 0.8112, 0.8552], ["O", 0.9675, 0.8466, 0.7686], ["N", 0.4904, 0.5037, 0.8915], ["Ti", 0.186, 0.3378, 0.8436], ["Hf", 0.9013, 0.4313, 0.9013], ["Hf", 0.5795, 0.1312, 0.6953], ["O", 0.7471, 0.5359, 0.937], ["O", 0.6723, 0.093, 0.75], ["O", 0.2337, 0.74, 0.8988], ["N", 0.1256, 0.7661, 0.5889], ["N", 0.4436, 0.3067, 0.9547], ["O", 0.5315, 0.6293, 0.9702], ["N", 0.4954, 0.4916, 0.521], ["N", 0.7561, 0.4725, 0.6521], ["Ti", 0.7324, 0.811, 0.5562], ["O", 0.5663, 0.9224, 0.8259], ["O", 0.9213, 0.6875, 0.6681], ["Ti", 0.6617, 0.3391, 0.6249], ["Ti", 0.5689, 0.9456, 0.886], ["Ti", 0.7605, 0.3638, 0.8128], ["O", 0.0335, 0.3137, 0.8745], ["O", 0.569, 0.7761, 0.5466], ["O", 0.0928, 0.278, 0.5884]]}, "definitions": "The barrier for holes is the channel's valence edge less the insulator's, and that for electrons is the insulator's conduction edge less the channel's. By our own rule, the glass's valence edge passes over one filled level for every 20 anions, which in oxides usually puts it 0.2 to 0.7 eV under the highest, and with nitrogen can put it further. Its conduction edge passes over up to as many empty levels that are spread over fewer than ten atoms.", "notes_on_the_results": {"why_null": "Most of this design's stacks have no gap, so charge can cross their interfaces and pin the line-up. The mean barriers are left null, as are those of each stack with no gap."}, "run_times": ["r²SCAN and HSE06 on the channel's crystal in our DFT code (8 atoms): 26 s on 16 vCPUs (Intel Xeon).", "melt, quench and vibrations of the glass with PET-MAD, 6 runs (107 atoms): 1,884 to 1,922 s each on 4 vCPUs (AMD EPYC).", "r²SCAN relaxation of the glass in our DFT code, with no result: 953 s on 16 vCPUs (Intel Xeon).", "r²SCAN relaxation of the glass in our DFT code, 5 runs (107 atoms): 453 to 634 s each on 16 vCPUs (Intel Xeon).", "levels of the glass in our DFT code, once with HSE06 and twice with dielectric-dependent PBE0, 5 runs (107 atoms): 403 to 906 s each on 16 vCPUs (AMD EPYC, Intel Xeon).", "melt and quench of the insulator on the channel with PET-MAD, 10 runs (225 atoms): 526 to 1,577 s each on 16 vCPUs (AMD EPYC, Intel Xeon).", "r²SCAN relaxation of the stack in our DFT code, 10 runs (225 atoms): 147 to 500 s each on 16 vCPUs (Intel Xeon)."]}